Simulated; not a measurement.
{"formula": "C12H12O6P2Pb", "space_group": "C2/c", "property": "relaxed structure and formation energy", "method": {"name": "r²SCAN+rVV10", "program": "our DFT code", "known_error": "On molecular and organic crystals with hydrogen in our tests, none with a Hubbard U, it put 14 formation energies 0.1 eV per atom below their measured enthalpies, and made volumes 5% too small, on average. Its competing phases and elements may have used any of our builds. Put on one zero, their energies agreed within 0.13 meV per atom in nine of ten, but about one magnetic run in fifty ended in another state."}, "notes": ["The values with spin–orbit coupling rest on a further run, with no atom moved. All the others leave it out. In our tests on six compounds, our DFT code and VASP differed by 0.01 eV per atom on average in the coupling's effect on the formation energy.", "The hull is built from a list of measured and predicted phases of these elements, in the same method. Most of those were relaxed by a learned potential and then loosely by DFT, which in a few left the potential's cell as it was.", "Without spin–orbit coupling, which lowers free atoms of Tl, Pb, Bi and Po, the cohesive energy is too high.", "The formation energy leaves out zero-point energy, which matters with so much hydrogen.", "An organic compound can lie far above the hull and still keep, since its bonds change only over high barriers.", "The groups are judged by their atoms' distances, and leave out bonds to metals.", "A label such as H1 counts that element's sites, in the structure's order.", "Our list of phases has no other structure of this formula, so none was compared.", "The gap in r²SCAN+rVV10 is typically 20 to 30% too narrow, by our tests."], "structure": {"cell": {"a": 31.244, "b": 5.463, "c": 8.229, "beta": 101.05}, "sites": [["Pb", "4e", 0, 0.079, 0.25], ["H", "8f", 0.0579, 0.3406, 0.5635], ["H", "8f", 0.1121, 0.0323, 0.6496], ["H", "8f", 0.1441, 0.393, 0.3927], ["H", "8f", 0.1899, 0.0875, 0.7738], ["H", "8f", 0.2218, 0.4499, 0.5145], ["H", "8f", 0.2452, 0.2027, 0.2057], ["C", "8f", 0.123, 0.2887, 0.0117], ["C", "8f", 0.1363, 0.0932, 0.1189], ["C", "8f", 0.1541, 0.4534, 0.9747], ["C", "8f", 0.1802, 0.063, 0.1888], ["C", "8f", 0.1979, 0.4219, 0.0441], ["C", "8f", 0.211, 0.2268, 0.1513], ["P", "8f", 0.0664, 0.3303, 0.9231], ["O", "8f", 0.0391, 0.1713, 0.0136], ["O", "8f", 0.0568, 0.2737, 0.7395], ["O", "8f", 0.0575, 0.3869, 0.4432]], "relaxed_in": "r²SCAN+rVV10", "before_relaxation": {"source": "a measured one from the Crystallography Open Database", "space_group": "C2/c", "cell": {"a": 31.681, "b": 5.564, "c": 8.252, "beta": 101.81}, "sites": [["Pb", "4e", 0, 0.0774, 0.25], ["H", "8f", 0.051, 0.382, 0.562], ["H", "8f", 0.1157, 0.0093, 0.6437], ["H", "8f", 0.1426, 0.426, 0.4025], ["H", "8f", 0.187, 0.0577, 0.7515], ["H", "8f", 0.2134, 0.4656, 0.5195], ["H", "8f", 0.2373, 0.2035, 0.1896], ["C", "8f", 0.1206, 0.2868, 0.0138], ["C", "8f", 0.1353, 0.1005, 0.1169], ["C", "8f", 0.1516, 0.4478, 0.9753], ["C", "8f", 0.1781, 0.0716, 0.1814], ["C", "8f", 0.1937, 0.422, 0.0422], ["C", "8f", 0.2081, 0.2264, 0.1462], ["P", "8f", 0.0646, 0.3266, 0.9269], ["O", "8f", 0.0392, 0.163, 0.0155], ["O", "8f", 0.0544, 0.2765, 0.7448], ["O", "8f", 0.0547, 0.4004, 0.45]]}}, "values": {"formation_energy_eV_per_atom": -0.603, "energy_above_hull_meV_per_atom": 120, "cohesive_energy_eV_per_atom": 5.08, "band_gap_eV": 4.56, "gap_is_direct": false, "least_direct_gap_eV": 4.6, "density_g_per_cm3": 2.51, "volume_Å3_per_atom": 10.44, "magnetic_order": "none", "formation_energy_with_spin_orbit_eV_per_atom": -0.591, "band_gap_with_spin_orbit_eV": 4.54, "least_direct_gap_with_spin_orbit_eV": 4.58, "covalent_groups_of_non_metals_per_formula_unit": {"C6H6O3P": 2}, "dimensions_of_bonding": 2, "is_polar": false, "nearest_neighbours_Å": {"H–O": 1.02, "H–C": 1.08, "C–C": 1.39, "P–O": 1.51, "Pb–O": 2.54}, "neighbours": {"Pb": "8 O at 2.54 to 2.74 Å", "H1": "1 O at 1.02 Å, facing 1 O at 1.50 Å (O–H···O 178°)", "H2, H3, H4, H5 and H6": "1 C at 1.08 to 1.09 Å", "C1": "2 C at 1.40 Å (120° apart) and 1 P at 1.80 Å", "C2, C3, C4, C5 and C6": "1 H at 1.08 to 1.09 Å and 2 C at 1.39 to 1.40 Å (C–C–C 120°)", "P": "3 O (2 at 1.51 and 1 at 1.58 Å) and 1 C at 1.80 Å", "O1": "1 P at 1.51 Å and 2 Pb at 2.54 and 2.66 Å", "O2": "1 H at 1.50 Å (bonded to another atom), 1 P at 1.51 Å and 1 Pb at 2.63 Å (P–O–Pb 97°)", "O3": "1 H at 1.02 Å, 1 P at 1.58 Å and 1 Pb at 2.74 Å (P–O–Pb 130°)"}, "lowest_mixture_of_other_formulas": [{"formula": "CH4", "space_group": "I-43m", "share_of_atoms": 0.455, "formation_energy_eV_per_atom": -0.258, "structure_is_from": "the Materials Project"}, {"formula": "PbP2O6", "space_group": "P2_1/c", "share_of_atoms": 0.273, "formation_energy_eV_per_atom": -2.221, "structure_is_from": "the Materials Project"}, {"formula": "C", "share_of_atoms": 0.273}], "energy_above_that_mixture_meV_per_atom": 120}, "measured": ["Measured at an unlisted temperature: a = 31.681 Å, b = 5.564 Å, c = 8.252 Å and β = 101.81° (Inorganic Chemistry, 2003; COD 4313393). The relaxed volume is 3.2% smaller. In the measured cell, the relaxed fractional coordinates put every atom but H within 0.14 Å of its measured place, and every H within 0.32 Å. A measured place of H is often rough, above all where it was found with X-rays, which hardly see H and put it too near the atom that it is bonded to."], "notes_on_the_results": {"notes": ["DFT reaches this structure both by itself and after a learned potential has taken the relaxation's first steps. No distortion of lower symmetry was looked for, except any that an order of spins or orbitals brings, so the crystal may be unstable against one.", "Through its 8 O, Pb shares edges with 2 Pb and 2 P, and corners with 4 P. Through its 1 C and 3 O, P shares an edge with 1 Pb, and corners with 2 Pb.", "The strongest bonds, judged by their lengths, form layers, and the shortest contact between those is H–H at 2.31 Å. Between atoms other than H it is C–C at 3.62 Å.", "The formation energy is relative to fcc Pb, H₂ molecules, graphite, black P (measured enthalpies usually start from red P or else from white P, which lies higher) and O₂ molecules.", "No moments survive from a start with parallel spins.", "The band gap is indirect, from a point near k = (0.06, 0.02, 0.44) to a point near k = (0.21, 0.37, −0.04). The least direct gap lies at the zone-boundary point k = (0.5, 0.5, −0.5). Here k is in the reciprocal axes of the conventional cell."]}, "run_times": {"relaxation_and_ground_state": ["The learned potential PET-MAD, first guess at the structure, which DFT may not use (66 atoms): 39 s on 4 vCPUs (AMD EPYC).", "Our DFT code, r²SCAN+rVV10 single point, 3 runs (66 atoms, 15 k-points): from 10 s to 17 s (spin-polarised) on 16 vCPUs (AMD EPYC), summing to 44 s.", "Our DFT code, r²SCAN+rVV10 relaxation, 4 runs (66 atoms): from 15 s (15 k-points, 4 steps) to 29 s (15 k-points, 11 steps) on 16 vCPUs (AMD EPYC), summing to 92 s.", "Our DFT code, r²SCAN+rVV10 single point with band energies, 3 runs (66 atoms, 15 k-points): from 17 s (bands at 25 k-points) to 26 s (bands at 53 k-points) on 16 vCPUs (AMD EPYC), summing to 66 s.", "Our DFT code, r²SCAN+rVV10+SOC single point with band energies (66 atoms, 15 k-points, bands at 13 k-points): 31 s on 16 vCPUs (AMD EPYC).", "Together these used 65 vCPU-minutes."]}}